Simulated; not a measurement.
{"material": "P-6m2 NbN(10-10) on Pa-3 PdSb₂(100)", "family": "joints between two conductors", "design": {"substrate": "PdSb2", "film": "NbN P-6m2", "fit": 1}, "method": "One abrupt interface between two stoichiometric slabs in vacuum, at 0 K, with the film strained to the substrate. Indices are on the axes of each space group's standard setting. Each crystal was relaxed beforehand in r²SCAN+rVV10 in VASP. The learned potential PET-MAD ranked its faces and endings, and with D3 chose the arrangement, and but for magnetic metals and some other magnets set the film's thinning and inner displacements and each slab's far face, which DFT holds as they are. r²SCAN+rVV10 in our DFT code (PAW, 480 eV, dipole correction) relaxed up to 6 Å on each side of the interface, and the same atoms of each slab alone, for up to three pairs of endings. The values are those of the pair with the highest work of separation less the cost of its two cuts, which is the potential's less what the bare slabs gain in DFT.", "check_against_measurements": {"summary": "The works were compared with published values for 30 pairs. The 6 pairs of solid elements, whose values rest on estimated surface energies, were 0.27 J/m² off (root mean square), but the 24 of a metal on a carbide, nitride or boride, mostly measured as liquid drops and then raised by 28% (the median by which the solid metals' calculated surface energies exceed their liquids' measured surface tensions), were 1.3 J/m² too high on average, and their differences hardly beat predicting none (1.15 against 1.26 J/m²). The work functions of 41 faces, nearly all of elements, were 0.31 eV off, and 0.11 eV too low on average. Works between other compounds, and the distance, are unchecked. About a fifth of the library was added after this comparison: most of its magnets, ordered alloys and semimetals, every crystal of over 24 atoms, and those with Pr, Nd or a noble gas.", "properties": {"work of separation": {"bar": "missed, with an error in a change of 1.18 J/m², against a bar of 0.45 and 1.44 for predicting no change", "least_change_taken_as_resolved": "1.45 J/m²"}, "contact potential": {"bar": "missed, with an error in a change of 0.41 eV, against a bar of 0.30 and 0.82 for predicting no change", "least_change_taken_as_resolved": "0.45 eV"}}}, "warnings": ["Nothing tests how far the two crystals would react in time, or whether this interface could be grown. Other faces, endings or oxygen contents can give very different values."], "substrate": {"formula": "PdSb2", "space_group": "Pa-3", "lattice_lengths_A": [6.495, 6.495, 6.495], "face": "(100)", "cells_in_the_ending": 1, "outer_planes_before_relaxing": "Sb₂, Pd₂ at 0.8 Å, Sb₂ at 1.6 Å", "on_the_relaxed_bare_face": "each element's outermost atom lies at a depth of 0.0 Å for Sb and 0.9 Å for Pd", "bare_work_function_eV": 4.64}, "film": {"formula": "NbN", "space_group": "P-6m2", "lattice_lengths_A": [2.948, 2.948, 2.873], "face": "(10-10)", "cells_in_the_ending": 1, "outer_planes_before_relaxing": "N, Nb at 0.9 Å, N at 2.6 Å", "on_the_relaxed_bare_face": "each element's outermost atom lies at a depth of 0.0 Å for N and 0.6 Å for Nb", "note": "The lattice lengths are the unstrained crystal's, and the bare levels the strained film's.", "bare_work_function_eV": 5.6}, "fit": "5 cells of NbN(10-10) on 1 of PdSb₂(100), with [1-21-6] along [010], in 42.2 Å² and 74 atoms; the film is strained by +1.1% and −1.5% in the plane and +0.2% along its normal", "values": {"work_of_separation_J_per_m2": 0.98, "shortest_distance_across_A": 2.14, "contact_potential_eV": 0.97}, "standard_errors": {}, "definitions": {"work_of_separation_J_per_m2": "The energy to part the interface into two relaxed slabs, with the film still strained.", "shortest_distance_across_A": "The shortest distance between an atom of the substrate and one of the film.", "contact_potential_eV": "The film's work function less the substrate's, on the bare faces that join."}, "search": ["the learned potential PET-MAD, with D3's dispersion, relaxed 32 placings, and has a work of separation of 1.04 J/m² for this one", "PdSb₂ ends, before relaxing and in one cell of its face, in Sb₂, Pd₂ at 0.8 Å, Sb₂ at 1.6 Å", "NbN ends, before relaxing and in one cell of its face, in N, Nb at 0.9 Å, N at 2.6 Å"], "other_endings": [], "bonding": "shortest distance across 2.14 Å (N–Sb, the film's atom first); contacts within 1.17 times their covalent radii and 0.7 Å of both atoms' shortest: N–Sb 4.7 per nm² at 2.14 Å, Nb–Pd 2.4 per nm² at 3.48 Å", "structure": {"cell_A": [[6.495, 0.0, 0.0], [0.0, 6.495, 0.0], [0.0, 0.0, 38.4]], "symbols": "Sb Sb Pd Pd Sb Sb Sb Sb Pd Pd Sb Sb Sb Sb Pd Pd Sb Sb Sb Sb Pd Pd Sb Sb Nb N Nb N Nb N Nb N Nb N Nb N Nb N Nb N Nb N Nb N Nb N Nb N Nb N Nb N Nb N Nb N Nb N Nb N Nb N Nb N Nb N Nb N Nb N Nb N Nb N", "substrate_atoms": 24, "positions_from_the_learned_potential_A": [[4.18, 4.78, 7.21], [5.55, 1.54, 7.21], [6.45, 3.81, 8.18], [3.29, 0.56, 8.17], [2.4, 2.99, 8.58], [0.84, 6.24, 8.58], [4.14, 5.63, 10.28], [5.6, 2.38, 10.28], [0.02, 0.02, 11.12], [3.22, 3.26, 11.12], [2.43, 0.82, 11.92], [0.82, 4.07, 11.92], [4.09, 4.12, 13.53], [5.63, 0.9, 13.5], [6.49, 3.27, 14.4], [3.26, 0.02, 14.38], [2.44, 2.47, 15.12], [0.82, 5.71, 15.01], [4.11, 5.64, 16.8], [5.61, 2.43, 16.82], [6.49, 0.04, 17.42], [3.25, 3.26, 17.6], [2.31, 0.88, 18.13], [0.91, 4.25, 18.13], [1.66, 2.5, 31.19], [3.61, 3.15, 30.34], [2.31, 3.8, 28.66], [4.26, 4.45, 27.79], [1.66, 2.5, 26.09], [3.61, 3.15, 25.24], [2.31, 3.8, 23.53], [4.26, 4.45, 22.69], [3.0, 5.08, 20.95], [3.6, 3.15, 20.25], [0.37, 6.4, 31.19], [2.31, 0.55, 30.34], [1.01, 1.2, 28.66], [2.96, 1.85, 27.79], [0.36, 6.4, 26.09], [2.31, 0.56, 25.24], [1.02, 1.2, 23.53], [2.96, 1.84, 22.68], [1.65, 2.49, 20.98], [2.34, 0.55, 20.22], [5.56, 3.8, 31.19], [1.01, 4.45, 30.34], [6.21, 5.1, 28.66], [1.66, 5.75, 27.79], [5.56, 3.8, 26.09], [1.01, 4.45, 25.24], [6.21, 5.1, 23.53], [1.66, 5.75, 22.65], [0.31, 6.41, 20.92], [1.0, 4.43, 20.25], [4.26, 1.2, 31.19], [6.21, 1.85, 30.34], [4.91, 2.5, 28.66], [0.36, 3.15, 27.79], [4.26, 1.2, 26.09], [6.21, 1.85, 25.24], [4.91, 2.5, 23.53], [0.36, 3.15, 22.68], [5.53, 3.79, 20.96], [6.22, 1.86, 20.3], [2.96, 5.1, 31.19], [4.91, 5.75, 30.34], [3.61, 6.4, 28.66], [5.56, 0.55, 27.79], [2.96, 5.1, 26.09], [4.91, 5.75, 25.24], [3.61, 6.39, 23.53], [5.56, 0.55, 22.69], [4.3, 1.21, 20.96], [4.9, 5.74, 20.29]], "relaxed_positions_A": [[4.18, 4.78, 7.21], [5.55, 1.54, 7.21], [6.45, 3.81, 8.18], [3.29, 0.56, 8.17], [2.4, 2.99, 8.58], [0.84, 6.24, 8.58], [4.14, 5.63, 10.28], [5.6, 2.38, 10.28], [0.02, 0.02, 11.12], [3.22, 3.26, 11.12], [2.43, 0.82, 11.92], [0.82, 4.07, 11.92], [4.09, 4.08, 13.54], [5.65, 0.84, 13.51], [6.48, 3.23, 14.39], [3.26, -0.02, 14.38], [2.44, 2.41, 15.11], [0.82, 5.66, 15.01], [4.07, 5.6, 16.8], [5.6, 2.4, 16.79], [6.42, 0.03, 17.45], [3.26, 3.24, 17.67], [2.26, 0.87, 18.09], [0.89, 4.23, 18.09], [1.68, 2.49, 31.16], [3.63, 3.14, 30.3], [2.33, 3.79, 28.62], [4.27, 4.44, 27.76], [1.68, 2.49, 26.05], [3.63, 3.14, 25.2], [2.33, 3.79, 23.49], [4.27, 4.44, 22.65], [3.01, 5.08, 20.92], [3.63, 3.15, 20.24], [0.38, 6.39, 31.16], [2.33, 0.54, 30.3], [1.03, 1.19, 28.62], [2.98, 1.84, 27.76], [0.38, 6.38, 26.05], [2.33, 0.54, 25.2], [1.03, 1.19, 23.49], [2.98, 1.84, 22.63], [1.67, 2.49, 20.95], [2.34, 0.53, 20.21], [5.58, 3.79, 31.16], [1.03, 4.44, 30.3], [6.22, 5.08, 28.62], [1.68, 5.73, 27.76], [5.57, 3.79, 26.05], [1.03, 4.44, 25.2], [6.23, 5.09, 23.49], [1.68, 5.74, 22.62], [0.34, 6.4, 20.91], [1.01, 4.42, 20.23], [4.28, 1.19, 31.16], [6.22, 1.84, 30.3], [4.92, 2.49, 28.62], [0.38, 3.14, 27.76], [4.28, 1.19, 26.05], [6.22, 1.84, 25.2], [4.93, 2.49, 23.5], [0.38, 3.14, 22.65], [5.55, 3.78, 20.94], [6.23, 1.85, 20.31], [2.98, 5.09, 31.16], [4.92, 5.73, 30.3], [3.62, 6.38, 28.62], [5.57, 0.54, 27.76], [2.98, 5.09, 26.05], [4.93, 5.74, 25.2], [3.62, 6.38, 23.49], [5.57, 0.54, 22.65], [4.31, 1.2, 20.93], [4.92, 5.74, 20.3]], "largest_force_eV_per_A": 0.034}, "run_times": ["structure search with the learned potential PET-MAD and D3 (74 atoms): 132 s on 16 vCPUs (AMD EPYC).", "r²SCAN+rVV10 relaxation of a slab in our DFT code, 3 runs (24 to 74 atoms): 82 to 363 s each on 16 vCPUs (Intel Xeon).", "r²SCAN+rVV10 single point of a slab in our DFT code, 3 runs (24 to 74 atoms): 66 to 171 s each on 16 vCPUs (Intel Xeon)."]}